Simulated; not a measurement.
{"property": "cleavage", "host": "TaN", "host_structure": "ε-phase", "plane": "(1 0 -1 0)", "series": ["The cleavage of ε-phase TaN", "The cleavage of ε-phase crystals on (1 0 -1 0)"], "definition": "The work of separation is the energy to part the crystal at a cut, per unit area, and so is the sum of the two new faces' energies. The rigid one moves the two sides apart with no atom relaxed, and the traction is its slope with the opening. The cut is the one with the lowest relaxed work that was found in the plane's own cell, and the lowest work also counts any wider cell that was searched. Griffith's toughness is the stress intensity at which a sharp mode-I crack on this plane releases the lowest work, by anisotropic elasticity in plane strain. It is given as a range over the directions of the crack's front. It leaves out lattice trapping and plastic flow, so a ductile metal's real toughness is far higher. The z axis is the plane's normal, so a slab's upper face is (1 0 -1 0).", "method": "r²SCAN in VASP 6.6.1 (a patched build), on 24 atoms that are 18.0 Å thick, in a cell of 2.91 × 5.20 Å, with about 12.5 Å of vacuum once they're apart. The learned potential PET-MAD ranked 9 cuts of the plane's own cell, and searched the lowest for other forms, in 160 relaxations from shakes and bursts of heat. It searched 3 doubled cells likewise, for reconstructions and stepped cuts, in 1497 more. r²SCAN then relaxed the starts that are listed, and every value and structure here is DFT's. No atom was added or removed, and a reconstruction of a longer period would be missed. Forms in which N or O pairs as in a molecule were left out, where there was any other. Proposed forms in which a layer peels off were left out, since in a metastable crystal they begin another phase. So were clean faces on which the search's heat or hard shakes had put an atom on another element's site, or sunk one metal below another, which takes diffusion. The slab's middle, with 7 of its atoms, was held as in the crystal. The rest was relaxed on 32 k-points, and the energy is on 96 k-points, with Methfessel–Paxton smearing of 0.2 eV and, where its faces differ, a dipole correction. A relaxation had that only if the slab has a gap and its two vacuum levels differ by over 1 eV. The closed cell has the same points in the plane, and its cut was opened by lengthening its third vector, with fewer points along that as it opens, which can move the curve's tail by up to 3% of the work. All values are from plane waves to 600 eV and the PAW datasets Ta_sv_GW and N_GW_new. Stresses were corrected for the basis's Pulay stress. Moments, parallel on each face, were tried on any d elements among the atoms that lose bonds, and then also on any C or N that loses about three or more. A magnetic state is given if it's over 4 meV lower, so where moments are just setting in, a traction can be too high by a few per cent of the peak. PBEsol, RPBE and r²SCAN+rVV10 repeated the key energies, and the traction at r²SCAN's peak, as single points on its structures, strained to their own lattices, but for r²SCAN+rVV10, which is on r²SCAN's. The other functionals had the starting moments of r²SCAN's magnetic states, and tried no others. Bader's charges are from critic2. Neighbours are listed out to 2.49 Å, or to 1.22 times the nearest one's distance if that is more, and gaps are those on the k-mesh. There is no spin–orbit coupling, zero-point motion or temperature.", "known_errors": "The main method missed its check against published measurements, most of them taken from abstracts or at second hand: Griffith's toughness was off by 64% (1.3 MPa√m) at the median of 12 measured planes of metallic crystals, and too low in 9, as plastic flow adds to the real one, and the order was right in 60% of the pairs whose measurements differ by over 30%. The plane of lowest toughness was one that is seen to cleave most readily in 36 of 47 crystals. In a sample of planes, a finer k-mesh or a thicker slab moved the work by under 1%, but by 3% where a face reconstructs deeply. Single points in a second code, our DFT code, on the same structures gave most works within 2%, and all within about 4%. With dispersion a slab still attracts its images: twice the vacuum raised such functionals' works by up to 0.013 J/m², which is 3% of a layered crystal's. A harder search of the wider cells was then added wherever a wider form competes, except in metallic elements, but such a plane may have a still lower one. The traction is that of the cut of the lowest rigid work, and on the learned potential another cut's peak is over 10% lower in 4% of planes.", "doubts": ["Some of these results are doubtful; see the notes after them."], "rigid_work_of_separation_J_per_m2": {"r2SCAN": 7.21, "PBEsol": 7.38, "RPBE": 6.12, "r2SCAN+rVV10": 7.89}, "relaxed_work_of_separation_J_per_m2": {"r2SCAN": 6.52, "PBEsol": 6.68, "RPBE": 5.42, "r2SCAN+rVV10": 7.19}, "relaxed_work_of_separation_in_a_wider_cell_J_per_m2": {"r2SCAN": 6.42, "PBEsol": 6.56, "RPBE": 5.16, "r2SCAN+rVV10": 7.19}, "agreement_on_the_lowest_work": "The methods span 2.03 J/m², or 32% of their mean size.", "peak_traction_GPa": {"r2SCAN": 57.8, "PBEsol": 57.7, "RPBE": 50.5, "r2SCAN+rVV10": 59.6}, "agreement_on_the_traction": "The methods span 9.1 GPa, or 16% of their mean size.", "opening_at_the_peak_r2SCAN_ang": 0.51, "Griffith_toughness_r2SCAN_MPa_sqrt_m": [1.75, 1.85], "stiffness_along_the_normal_r2SCAN_GPa": 564, "cut": {"bonds_broken_in_the_cell": "1 Ta–N of 2.04 Å, 2 Ta–N of 2.16 Å", "outermost_atoms": "1 Ta + 1 N on the upper face and 1 Ta on the lower", "gap_between_its_atomic_planes_ang": 1.5, "bonds_broken_per_nm2": 19.8, "rigid_work_per_broken_bond_r2SCAN_eV": 2.27}, "perfect_crystal_r2SCAN": {"space_group": "P-62m (189)", "conventional_cell_to_which_the_indices_refer": {"a_ang": 5.201, "c_ang": 2.909, "gamma": 120.0}, "atoms": [{"element": "Ta", "neighbours_ang": "6 N at 2.164", "bader_charge_e": 1.89}, {"element": "N", "neighbours_ang": "1 Ta at 2.041, 4 Ta at 2.164", "bader_charge_e": -1.69}, {"element": "Ta", "neighbours_ang": "3 N at 2.041", "bader_charge_e": 1.28}]}, "rigid_opening_r2SCAN": {"columns": ["opening_ang", "energy_J_per_m2", "traction_GPa", "largest_moment_muB"], "rows": ["0 | 0.0 | -0.16 | –", "0.15 | 0.271 | 33.2 | –", "0.3 | 0.916 | 50.6 | –", "0.45 | 1.735 | 57.3 | –", "0.51 | 2.08 | 57.8 | –", "0.6 | 2.597 | 57.0 | –", "0.8 | 3.68 | 50.3 | –", "1.05 | 4.782 | 37.4 | –", "1.4 | 5.792 | 21.5 | –", "1.9 | 6.471 | 8.27 | 0.4", "2.6 | 6.851 | 3.61 | 0.41", "3.6 | 7.088 | 1.46 | 0.43", "apart | 7.21 | – | 0.43"]}, "starts_on_the_coarser_mesh_r2SCAN": [{"start": "the rigid cut", "work_J_per_m2": 6.56}, {"start": "the rigid cut", "cut": {"bonds_broken_in_the_cell": "4 Ta–N of 2.16 Å", "outermost_atoms": "1 N on both faces", "gap_between_its_atomic_planes_ang": 0.97}, "work_J_per_m2": 6.67}, {"start": "the rigid cut", "cut": {"bonds_broken_in_the_cell": "6 Ta–N of 2.16 Å", "outermost_atoms": "1 Ta on the upper face and 1 N on the lower", "shape": "the sides interlock by 0.27 Å"}, "work_J_per_m2": 11.68}, {"start": "the potential's lowest", "work_J_per_m2": 6.65}, {"start": "the potential's lowest", "cut": {"bonds_broken_in_the_cell": "6 Ta–N of 2.16 Å", "outermost_atoms": "1 Ta on the upper face and 1 N on the lower", "shape": "the sides interlock by 0.27 Å"}, "work_J_per_m2": 7.5}, {"start": "a trial of moments", "work_J_per_m2": 6.52, "ended": "as the one given"}, {"start": "a trial of moments", "work_J_per_m2": 6.55}, {"start": "a shake of the best", "work_J_per_m2": 6.52}, {"start": "the potential's lowest", "cells": 2, "cut": "another, which is stepped", "work_J_per_m2": 6.47}, {"start": "the potential's lowest", "cells": 2, "work_J_per_m2": 6.5}, {"start": "the potential's lowest", "cells": 2, "cut": "another, which is stepped", "work_J_per_m2": 6.5}, {"start": "the potential's lowest", "cells": 2, "cut": "another, which is stepped", "work_J_per_m2": 6.42, "ended": "as the one given"}], "relaxed_slab_r2SCAN": {"work_function_eV": {"upper_face": 4.51, "lower_face": 4.2}, "moment_muB_per_cell": 1.24, "outermost_atoms_of_the_upper_face": [{"element": "Ta", "depth_ang": 0.0, "moved_outwards_ang": 0.0, "moved_sideways_ang": 0.11, "neighbours_ang": "1 N at 1.913, 1 N at 2.028", "bader_charge_e": 1.09, "moment_muB": 0.28}, {"element": "N", "depth_ang": 0.1, "moved_outwards_ang": -0.1, "moved_sideways_ang": 0.02, "neighbours_ang": "1 Ta at 1.913, 2 Ta at 2.070", "bader_charge_e": -1.48, "moment_muB": -0.02}, {"element": "Ta", "depth_ang": 1.46, "moved_outwards_ang": 0.04, "moved_sideways_ang": 0.02, "neighbours_ang": "2 N at 2.070, 2 N at 2.189, 2 N at 2.212", "bader_charge_e": 2.05, "moment_muB": 0.02}, {"element": "N", "depth_ang": 1.71, "moved_outwards_ang": 0.05, "moved_sideways_ang": 0.05, "neighbours_ang": "1 Ta at 2.028, 2 Ta at 2.174, 2 Ta at 2.212", "bader_charge_e": -1.7, "moment_muB": -0.01}], "outermost_atoms_of_the_lower_face": [{"element": "Ta", "depth_ang": 0.0, "moved_outwards_ang": -0.17, "moved_sideways_ang": 0.12, "neighbours_ang": "2 N at 2.069, 2 N at 2.119", "bader_charge_e": 1.45, "moment_muB": 0.36}, {"element": "N", "depth_ang": 0.12, "moved_outwards_ang": -0.02, "moved_sideways_ang": 0.01, "neighbours_ang": "2 Ta at 2.069, 2 Ta at 2.165", "bader_charge_e": -1.58, "moment_muB": 0.03}, {"element": "N", "depth_ang": 1.01, "moved_outwards_ang": 0.05, "moved_sideways_ang": 0.02, "neighbours_ang": "1 Ta at 2.077, 2 Ta at 2.119, 2 Ta at 2.152", "bader_charge_e": -1.72, "moment_muB": 0.0}, {"element": "Ta", "depth_ang": 1.36, "moved_outwards_ang": -0.02, "moved_sideways_ang": 0.01, "neighbours_ang": "2 N at 2.152, 4 N at 2.165", "bader_charge_e": 2.01, "moment_muB": -0.01}], "structure": {"cell_ang": [[2.909, 0.0, 0.0], [0.0, 5.201, 0.0], [0.0, 0.0, 29.0]], "atoms_ang": ["Ta -1.455 0.122 6.418", "N 0.000 -3.612 6.540", "N 0.000 -1.040 7.431", "Ta -1.455 -2.588 7.773", "Ta 0.000 -5.212 9.235", "N 0.000 -3.169 9.268", "Ta -1.455 -2.598 10.762", "N 0.000 -6.217 11.016", "N 0.000 -3.620 11.994", "Ta -1.455 -5.201 12.256", "Ta 0.000 -7.801 13.757", "N 0.000 -5.761 13.757", "Ta -1.455 -5.201 15.258", "N 0.000 -8.822 15.524", "N 0.000 -6.221 16.494", "Ta -1.455 -7.801 16.760", "Ta 0.000 -10.390 18.253", "N 0.000 -8.353 18.262", "Ta -1.455 -7.780 19.771", "N 0.000 -11.402 19.994", "N 0.000 -8.773 21.047", "Ta -1.455 -10.420 21.302", "Ta 0.000 -12.890 22.761", "N 0.000 -10.979 22.665"]}}, "slab_in_the_wider_cell_r2SCAN": {"cell": "2.91 × 10.40 Å", "sort": "a stepped cut, which shares the atoms otherwise between the sides", "work_function_eV": {"upper_face": 4.4, "lower_face": 4.08}, "outermost_atoms_of_the_upper_face": [{"element": "N", "depth_ang": 0.0, "neighbours_ang": "2 Ta at 1.968, 1 Ta at 2.174", "bader_charge_e": -1.46}, {"element": "Ta", "depth_ang": 0.42, "neighbours_ang": "2 N at 1.968, 1 N at 1.996, 2 N at 2.130", "bader_charge_e": 2.38}, {"element": "N", "depth_ang": 0.46, "neighbours_ang": "1 Ta at 1.955, 2 Ta at 2.130", "bader_charge_e": -1.57}, {"element": "Ta", "depth_ang": 1.95, "neighbours_ang": "4 N at 2.164, 1 N at 2.174", "bader_charge_e": 1.71}, {"element": "Ta", "depth_ang": 2.0, "neighbours_ang": "1 N at 1.955, 2 N at 2.126, 2 N at 2.142", "bader_charge_e": 2.12}], "outermost_atoms_of_the_lower_face": [{"element": "Ta", "depth_ang": 0.0, "neighbours_ang": "2 N at 2.088, 2 N at 2.099", "bader_charge_e": 1.65}, {"element": "N", "depth_ang": 0.19, "neighbours_ang": "2 Ta at 2.099, 2 Ta at 2.141", "bader_charge_e": -1.6}, {"element": "N", "depth_ang": 0.26, "neighbours_ang": "2 Ta at 2.088, 2 Ta at 2.136", "bader_charge_e": -1.63}, {"element": "Ta", "depth_ang": 1.53, "neighbours_ang": "2 N at 2.130, 2 N at 2.141", "bader_charge_e": 1.38}, {"element": "Ta", "depth_ang": 1.56, "neighbours_ang": "2 N at 2.136, 2 N at 2.196", "bader_charge_e": 1.3}], "structure": {"cell_ang": [[2.909, 0.0, 0.0], [0.0, 10.402, 0.0], [0.0, 0.0, 32.3]], "atoms_ang": ["Ta -1.454 -2.592 6.293", "N 0.001 -1.091 6.487", "Ta 0.001 0.017 10.738", "N 0.001 2.069 10.718", "Ta -1.454 -0.261 7.820", "Ta -1.454 5.462 7.854", "N 0.001 -4.066 6.558", "N 0.001 -1.012 12.530", "N 0.001 -1.159 9.091", "N 0.001 4.066 8.724", "Ta -1.454 -2.675 9.409", "Ta -1.454 2.561 9.220", "Ta 0.001 -5.246 10.611", "N 0.001 -3.221 10.873", "Ta 0.001 -2.600 15.258", "N 0.001 -0.560 15.258", "Ta -1.454 -2.611 12.326", "Ta -1.454 2.614 12.213", "N 0.001 -6.204 12.461", "N 0.001 -3.621 17.026", "N 0.001 -3.642 13.530", "N 0.001 1.598 13.476", "Ta -1.454 -5.223 13.740", "Ta -1.454 0.018 13.750", "Ta 0.001 -7.801 15.258", "N 0.001 -5.761 15.258", "Ta 0.001 -5.172 19.752", "N 0.001 -3.130 19.787", "Ta -1.454 -5.201 16.760", "Ta -1.454 0.000 16.760", "N 0.001 -8.822 17.026", "N 0.001 -6.235 21.486", "N 0.001 -6.221 17.995", "N 0.001 -1.020 17.995", "Ta -1.454 -7.801 18.261", "Ta -1.454 -2.600 18.261", "Ta 0.001 -10.480 19.844", "N 0.001 -8.437 19.713", "Ta 0.001 -8.035 24.288", "N -1.454 -6.479 24.255", "Ta -1.454 -7.774 21.114", "Ta -1.454 -2.646 21.339", "N 0.001 -11.469 21.718", "N -1.454 -9.290 24.712", "N 0.001 -8.687 22.402", "N 0.001 -3.719 22.534", "Ta -1.454 -10.243 22.758", "Ta -1.454 -5.282 22.709"]}}, "notes_on_the_results": {"doubts": ["From either of two starts, a single point for PBEsol's value kept under half the moments of the state that it repeats, so it may be another magnetic state's.", "From either of two starts, a single point for RPBE's value kept under half the moments of the state that it repeats, so it may be another magnetic state's.", "r²SCAN gave the host's atoms at the faces moments of up to 0.43 μB, though the crystal isn't a magnet. It tends to overstate metals' magnetism.", "The wider slab's relaxation reaches its held middle, whose bonds changed by up to 1.7% and whose forces reach 1.0 eV/Å. So a thicker slab may give a lower work."]}, "run_times": ["r²SCAN relaxation of the crystal, in VASP (6 atoms): 400 s on 32 vCPUs (Intel Xeon).", "a search of cuts and their faces on the learned potential PET-MAD (24 atoms): 381 s on 16 vCPUs (AMD EPYC).", "r²SCAN relaxation of a slab, in VASP, 13 runs (24 to 48 atoms): 837 to 3,873 s each on 32 vCPUs (AMD EPYC, Intel Xeon).", "r²SCAN trial of moments, in VASP, 3 runs (24 to 48 atoms): 516 to 3,266 s each on 32 vCPUs (AMD EPYC).", "r²SCAN relaxation of a slab, from a shake, in VASP (24 atoms): 2,657 s on 32 vCPUs (AMD EPYC).", "r²SCAN single point of a slab, in VASP, 7 runs (24 to 48 atoms): 256 to 5,281 s each on 32 vCPUs (AMD EPYC, Intel Xeon).", "r²SCAN single point of the closed cell, in VASP (24 atoms): 690 s on 32 vCPUs (AMD EPYC).", "r²SCAN single point of a partly opened cut, in VASP, 11 runs (24 atoms): 392 to 2,983 s each on 32 vCPUs (AMD EPYC, Intel Xeon).", "PBEsol relaxation of the crystal, in VASP (6 atoms): 101 s on 32 vCPUs (AMD EPYC).", "PBEsol single point of the closed cell, in VASP (24 atoms): 283 s on 32 vCPUs (Intel Xeon).", "PBEsol single point of a slab, in VASP, 7 runs (24 to 48 atoms): 753 to 7,255 s each on 32 vCPUs (AMD EPYC, Intel Xeon).", "PBEsol single point of a partly opened cut, in VASP (24 atoms): 537 s on 32 vCPUs (AMD EPYC).", "RPBE relaxation of the crystal, in VASP (6 atoms): 130 s on 32 vCPUs (AMD EPYC).", "RPBE single point of the closed cell, in VASP (24 atoms): 240 s on 32 vCPUs (AMD EPYC).", "RPBE single point of a slab, in VASP, 6 runs (24 to 48 atoms): 917 to 6,944 s each on 32 vCPUs (AMD EPYC, Intel Xeon).", "RPBE single point of a partly opened cut, in VASP (24 atoms): 501 s on 32 vCPUs (AMD EPYC).", "r²SCAN+rVV10 single point of the closed cell, in VASP (24 atoms): 346 s on 32 vCPUs (AMD EPYC).", "r²SCAN+rVV10 single point of a slab, in VASP, 4 runs (24 to 48 atoms): 1,496 to 8,431 s each on 32 vCPUs (AMD EPYC, Intel Xeon).", "r²SCAN+rVV10 single point of a partly opened cut, in VASP (24 atoms): 427 s on 32 vCPUs (Intel Xeon).", "a search of faces in a wider cell on the learned potential PET-MAD, 6 runs (48 atoms): 547 to 2,219 s each on 16 vCPUs (AMD EPYC, Intel Xeon).", "r²SCAN phonons and stiffness of the unstrained crystal, in VASP (36 atoms): 3,948 s on 32 vCPUs (Intel Xeon)."]}